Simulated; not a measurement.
{"material": "amorphous As₂₉Ge₂₈S₃₀Se₁₃", "family": "infrared chalcogenide glasses", "design": {"base": "As", "second": "Ge", "second_percent": 28, "third": "S", "third_percent": 30, "fourth": "Se", "fourth_percent": 13}, "nominal_atomic_percent": {"As": 29.0, "Ge": 28.0, "S": 30.0, "Se": 13.0}, "method": "One cell of this glass, which learned potentials quenched from the melt and DFT then relaxed. One cell's values scatter about the glass's. The melts were cooled under a load, which was chosen to bring six trial glasses near their measured densities. So fast a quench leaves more disorder than a real glass has, and the composition may really crystallise or unmix. VASP then calculated the cells in r²SCAN+rVV10 at one k-point, without spin. A cell counts as relaxed if no force is over 0.15 eV/Å. A learned potential proposes how the ions follow a strain or a field, and directions in which it slides are pinned. That can leave one cell's modulus a fifth too high. The moduli are Voigt's averages, an upper bound. Neighbours are counted within 0.4 Å of the sum of their covalent radii but not across four-membered rings, and their means are over the atoms. The mean bond length averages each kind of bond's median. The formation energy is from the elements' crystals and molecules, whose runs had their own cutoff and k-meshes, with no correction. The electrons' responses are plain r²SCAN's. The spectrum is of independent electrons on a finer mesh, with the empty bands raised by HSE06's shift. Tauc's line is fitted where α is 100,000 to 400,000 per cm. The index is at 1550 nm, from that spectrum alone. The index leaves out the defects' absorption, below the Tauc gap or under 0.25 eV in r²SCAN. A nearly gapless cell's index can be a fifth from the others'.", "check_against_measurements": {"summary": "Against measurements on chalcogenide films and glasses, this method's mean error, and its root-mean-square error in a change, were: density 3% low and 4% (32 cases, and 1 with no value); Young's modulus 14% low and 20% (32 cases); index 7% high and 11% (18 cases); dielectric constant κ 4% high and 24% (8 cases, and 2 with no value); Tauc gap 22% low and 29% (27 cases). Over amorphous materials of all sorts, they were 1% high and 2% for 50 bond lengths, and 1% high and 13% for 53 coordination numbers. Between like materials the Tauc gap did no better than predicting no change. There were too few cases to judge dielectric constant κ. No formation energy or thermal conductivity was compared.", "properties": {"density": {"bar": "met", "least_change_taken_as_resolved": "10%"}, "Young's modulus": {"bar": "missed, with an error in a change of 20%, against a bar of 13% and 44% for predicting no change", "least_change_taken_as_resolved": "22%"}, "refractive index": {"bar": "missed, with an error in a change of 11%, against a bar of 3.5% and 22% for predicting no change", "least_change_taken_as_resolved": "13%"}, "mean bond length": {"bar": "missed, with an error in a change of 2.7% among films, against a bar of 2% and 22% for predicting no change", "least_change_taken_as_resolved": "4%"}, "mean coordination number": {"bar": "missed, with an error in a change of 13% (15% among films), against a bar of 10% and 69% for predicting no change", "least_change_taken_as_resolved": "17%"}}, "failed": {"Tauc gap, between like materials": "an error in a change of 29%, against a bar of 9% and 24% for predicting no change"}}, "atoms_in_the_cell": {"As": 30, "Ge": 29, "S": 31, "Se": 13}, "density_g_per_cm3": 3.944, "youngs_modulus_gpa": 27.788, "mean_coordination": 2.854, "mean_bond_length_angstrom": 2.374, "formation_energy_ev_per_atom": -0.099, "static_dielectric_constant": 11.2, "refractive_index": 2.913, "tauc_gap_ev": 1.215, "bulk_modulus_gpa": 20.548, "shear_modulus_gpa": 10.901, "electronic_dielectric_constant": 8.045, "hse06_gap_between_levels_at_gamma_ev": 1.178, "failures": [], "structure_from_the_learned_potential": {"cubic_cell_side_angstrom": 13.898, "positions_angstrom": {"As": [[9.78, 5.68, 6.642], [3.134, 12.299, 3.539], [6.402, 0.648, 7.512], [3.167, 2.049, 9.526], [2.986, 13.459, 9.801], [6.353, 6.912, 10.834], [5.193, 12.447, 10.385], [6.551, 4.318, 6.039], [5.551, 12.203, 7.89], [6.177, 9.369, 10.747], [9.627, 2.425, 7.914], [4.085, 1.508, 7.234], [9.725, 0.218, 9.152], [2.669, 10.343, 2.045], [11.446, 10.865, 12.323], [11.71, 1.123, 10.496], [9.048, 2.157, 1.75], [9.032, 7.988, 6.087], [3.934, 8.82, 3.571], [7.534, 8.905, 8.674], [1.043, 11.73, 4.795], [8.074, 3.635, 9.414], [1.799, 8.312, 4.792], [2.316, 10.223, 6.322], [3.22, 13.054, 7.38], [7.661, 5.527, 7.925], [11.687, 3.188, 9.087], [0.535, 9.837, 3.245], [8.814, 4.049, 4.998], [4.399, 10.782, 5.072]], "Ge": [[0.656, 12.811, 10.569], [13.229, 9.572, 11.226], [11.889, 7.673, 0.347], [10.133, 4.467, 10.523], [4.456, 3.684, 1.344], [10.368, 5.572, 0.328], [2.028, 5.971, 7.194], [9.153, 7.821, 3.618], [1.651, 7.242, 11.385], [7.936, 5.681, 3.458], [0.231, 13.299, 13.031], [1.605, 4.615, 2.95], [4.886, 6.474, 12.748], [11.065, 8.949, 7.153], [6.82, 1.098, 1.861], [1.578, 1.717, 0.602], [6.391, 0.67, 9.949], [12.131, 5.961, 3.66], [10.702, 11.667, 5.253], [12.379, 7.462, 10.107], [12.844, 0.84, 4.98], [7.119, 8.111, 0.782], [7.941, 5.764, 0.993], [7.08, 9.9, 12.963], [4.641, 7.057, 9.046], [8.507, 11.279, 8.32], [10.772, 13.617, 2.606], [0.611, 3.17, 6.162], [6.586, 12.498, 0.39]], "S": [[7.615, 9.21, 2.69], [4.853, 7.836, 0.585], [2.834, 5.688, 12.438], [0.845, 4.107, 8.108], [10.533, 10.241, 8.905], [12.977, 0.042, 2.913], [4.105, 5.179, 8.036], [2.06, 13.419, 0.437], [11.333, 13.62, 6.202], [0.974, 0.955, 5.935], [11.02, 4.516, 2.207], [2.236, 4.351, 5.12], [1.256, 2.418, 2.68], [5.154, 10.952, 13.698], [3.471, 5.485, 2.128], [13.511, 0.421, 9.288], [0.249, 10.845, 9.598], [6.12, 6.151, 4.732], [10.375, 9.156, 13.268], [11.25, 8.046, 2.682], [0.947, 8.933, 12.669], [6.058, 0.666, 13.674], [8.378, 11.698, 13.256], [5.526, 8.617, 7.648], [10.063, 0.447, 0.632], [8.41, 0.634, 10.937], [10.436, 11.489, 3.041], [12.274, 10.179, 5.742], [3.303, 2.751, 13.585], [8.645, 11.295, 5.993], [0.225, 6.193, 2.356]], "Se": [[2.618, 8.28, 9.486], [13.539, 1.72, 13.141], [6.199, 4.482, 13.681], [10.412, 3.669, 12.749], [12.34, 3.164, 5.205], [5.271, 2.431, 3.129], [13.72, 5.758, 11.04], [5.123, 2.515, 10.74], [9.597, 1.281, 3.933], [12.801, 11.692, 0.282], [6.815, 12.791, 2.727], [12.804, 7.446, 7.773], [10.1, 6.861, 10.466]]}}, "structure_relaxed_by_dft": {"cubic_cell_side_angstrom": 13.896, "positions_angstrom": {"As": [[9.749, 5.671, 6.761], [3.009, 12.446, 3.375], [6.515, 0.46, 7.537], [3.159, 1.964, 9.225], [2.928, 13.399, 9.621], [6.344, 6.911, 10.868], [5.025, 12.419, 10.459], [6.546, 4.186, 6.06], [5.608, 12.043, 7.977], [6.236, 9.381, 10.743], [9.53, 2.369, 7.988], [4.24, 1.293, 6.994], [9.753, 0.209, 9.3], [2.635, 10.416, 1.948], [11.446, 10.877, 12.298], [11.691, 1.228, 10.587], [9.023, 2.184, 1.662], [9.022, 7.979, 6.18], [3.949, 9.002, 3.573], [7.611, 8.884, 8.671], [0.971, 11.851, 4.738], [8.03, 3.622, 9.514], [1.768, 8.391, 4.615], [2.275, 10.321, 6.218], [3.355, 12.837, 7.184], [7.568, 5.455, 7.954], [11.633, 3.211, 9.071], [0.476, 9.967, 3.147], [8.845, 4.066, 5.062], [4.336, 11.104, 5.013]], "Ge": [[0.649, 12.825, 10.565], [13.22, 9.579, 11.189], [11.897, 7.688, 0.419], [10.113, 4.518, 10.519], [4.496, 3.727, 1.38], [10.379, 5.606, 0.374], [2.098, 5.986, 7.056], [9.14, 7.813, 3.674], [1.667, 7.239, 11.41], [7.901, 5.678, 3.526], [0.269, 13.298, 13.008], [1.647, 4.563, 2.996], [4.879, 6.484, 12.785], [11.065, 9.001, 7.181], [6.813, 1.09, 1.825], [1.64, 1.682, 0.651], [6.343, 0.584, 9.989], [12.146, 5.93, 3.683], [10.645, 11.657, 5.209], [12.391, 7.478, 10.087], [12.804, 0.835, 5.007], [7.14, 8.111, 0.825], [7.953, 5.781, 1.04], [7.137, 9.853, 12.97], [4.682, 7.041, 9.026], [8.422, 11.279, 8.266], [10.769, 13.631, 2.563], [0.539, 3.171, 6.251], [6.604, 12.454, 0.408]], "S": [[7.652, 9.245, 2.714], [4.864, 7.823, 0.648], [2.826, 5.679, 12.497], [0.786, 4.266, 8.112], [10.516, 10.306, 8.915], [12.976, 0.093, 2.914], [4.156, 5.168, 7.988], [2.079, 13.365, 0.452], [11.178, 13.659, 6.13], [0.889, 0.942, 6.074], [11.015, 4.481, 2.22], [2.254, 4.243, 5.189], [1.435, 2.338, 2.772], [5.203, 10.855, 13.785], [3.487, 5.509, 2.188], [13.418, 0.437, 9.334], [0.31, 10.834, 9.588], [6.05, 6.041, 4.788], [10.413, 9.153, 13.266], [11.257, 8.028, 2.732], [0.912, 8.94, 12.67], [5.985, 0.598, 13.674], [8.41, 11.676, 13.259], [5.568, 8.618, 7.654], [10.1, 0.483, 0.578], [8.342, 0.614, 11.041], [10.452, 11.486, 2.987], [12.257, 10.223, 5.737], [3.363, 2.746, 13.637], [8.6, 11.176, 5.897], [0.23, 6.091, 2.34]], "Se": [[2.715, 8.316, 9.577], [13.634, 1.746, 13.137], [6.212, 4.499, 13.673], [10.525, 3.754, 12.744], [12.292, 3.168, 5.239], [5.366, 2.477, 3.148], [13.711, 5.778, 11.061], [4.97, 2.456, 10.596], [9.57, 1.299, 3.868], [12.815, 11.7, 0.253], [6.872, 12.798, 2.74], [12.83, 7.502, 7.753], [10.091, 6.908, 10.385]]}}, "run_times": ["melt and quench on a learned NEP in LAMMPS, and an anneal on PET-MAD-S 1.6, 6 runs (97 to 103 atoms): 898 to 1,710 s each on 4 vCPUs (AMD EPYC, Intel Xeon).", "r²SCAN+rVV10 relaxation in VASP, 6 runs (97 to 103 atoms): 378 to 1,705 s each on 16 vCPUs (AMD EPYC).", "r²SCAN response to a field in VASP, 4 runs (97 to 103 atoms): 1,575 to 2,744 s each on 16 vCPUs (AMD EPYC).", "r²SCAN+rVV10 force constants in VASP, 4 runs (97 to 103 atoms): 593 to 791 s each on 16 vCPUs (AMD EPYC).", "r²SCAN+rVV10 elastic constants in VASP, 6 runs (97 to 103 atoms): 781 to 1,662 s each on 16 vCPUs (AMD EPYC, Intel Xeon).", "HSE06 levels in VASP, 4 runs (97 to 103 atoms): 140 to 217 s each on 16 vCPUs (AMD EPYC, Intel Xeon).", "r²SCAN optical spectrum in VASP, 4 runs (97 to 103 atoms): 457 to 819 s each on 16 vCPUs (AMD EPYC, Intel Xeon)."]}